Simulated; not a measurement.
{"formula": "TlCoMnSe3", "space_group": "P2_1/m", "property": "orbital make-up of the electronic states", "method": {"name": "r²SCAN, with Löwdin's projections of the states", "program": "our DFT code", "known_error": "In our tests on 61 crystals, our DFT code and VASP agreed within 0.05 eV on a centre and 1 point on a share nine times in ten, but another choice of orbitals often changes a share by 10 to 60% of itself, and typically moves a centre by 0.1 eV, or by 0.3 for an early metal's d and 0.7 for a metal's p."}, "notes": ["Our DFT code projects the states on free atoms' orbitals, made orthogonal by Löwdin's method, and our own script averages over energy, so counts and shares are approximate.", "A shell's centre is the mean energy of the middle 80% of its filled states, over all its element's atoms, and its marks are the means around their 10% and 90% points. Its count includes its share of the bonds, so a formally empty shell has one too.", "Energies are from the Fermi level, and states are counted down to −12 eV, or −17 for Tl 6s, Tl 6p and Se 4p. A shell may have gaps between its marks, so its centre is a mean and needn't be a level. Weight in a distant band can pull a mark far out, and the centre too.", "Densities of states are of both spins, and are converged to about 5%, except beside narrow peaks and in dips. Those at the Fermi level are averaged over about 0.1 eV, so beside a steep edge they take in its tail.", "The rest of the states lies in shells that aren't named, such as most elements' outer s, or in no orbital, as between the atoms. Most metals' empty p shells aren't projected on, so their neighbours' counts and shares take in part of that weight.", "These states are calculated without spin–orbit coupling, which would split Se 4p and Tl 6p.", "The remaining notes are on the crystal's structure and ground state.", "r²SCAN can give a metal moments that are too large, or that the real one lacks, and can choose the wrong order."], "caution": "The crystal's structure or ground state is in some doubt; see the notes after the results.", "structure": {"cell": {"a": 7.54, "b": 3.699, "c": 11.284, "beta": 106.19}, "sites": [["Tl", "2e", -0.0141, 0.25, 0.1985], ["Co", "2e", 0.493, 0.25, 0.9013], ["Mn", "2e", 0.5201, 0.25, 0.3748], ["Se", "2e", 0.3054, 0.25, 0.6929], ["Se", "2e", 0.2984, 0.25, 0.0377], ["Se", "2e", 0.6992, 0.25, 0.6107]], "relaxed_in": "r²SCAN", "starting_structure": "a calculated one from the Alexandria database"}, "values": {"filled_shells": {"Tl 6s": {"electrons_per_atom": 1.9, "centre_eV": -5.22, "lower_mark_eV": -6.7, "upper_mark_eV": -2.1}, "Tl 6p": {"electrons_per_atom": 1.0, "centre_eV": null, "lower_mark_eV": null, "upper_mark_eV": -1.3}, "Co 3d": {"electrons_per_atom": 7.5, "centre_eV": -2.63, "lower_mark_eV": -4.5, "upper_mark_eV": -0.7}, "Mn 3d": {"electrons_per_atom": 5.3, "centre_eV": -3.46, "lower_mark_eV": -4.6, "upper_mark_eV": -1.7}, "Se 4p": {"electrons_per_atom": 4.7, "centre_eV": -3.08, "lower_mark_eV": -5.2, "upper_mark_eV": -1.1}}, "states_at_the_fermi_level_per_eV_per_atom": 0.16, "mean_states_per_eV_per_atom_in_ranges_from_the_fermi_level": {"−1.5 to 0 eV": 0.56, "−0.3 to 0 eV": 0.13, "0 to 0.3 eV": 0.32, "0 to 1.5 eV": 0.4}, "shares_at_the_fermi_level_percent": {"Se 4p": 49, "Co 3d": 19, "Mn 3d": 18, "Tl 6p": 8, "Tl 6s": 2, "the rest": 5}, "states_at_the_fermi_level_per_eV_per_atom_of_its_element": {"Tl 6s": 0.017, "Tl 6p": 0.075, "Co 3d": 0.18, "Mn 3d": 0.17, "Se 4p": 0.15}}, "ground_state": {"method": "r²SCAN", "program": "our DFT code", "energy_above_hull_meV_per_atom": 46, "magnetic_order": "antiferromagnetic"}, "notes_on_the_results": {"notes": ["Part of Tl 6p lies far down, among the s bands, which pull its lower mark down to −13.4 eV, and can pull its centre too, which comes out at −5.25 eV, so neither is given as a value.", "Within 1.5 eV of the Fermi level the density of states, per eV and atom and averaged over about 0.1 eV, is highest (0.89) at the lower end of that range. Within 1.5 eV of the Fermi level it is lowest (0.069) at +0.60 eV.", "The remaining notes are on the crystal's structure and ground state.", "The crystal's relaxation moved far from the starting structure.", "The ground state's bands, in r²SCAN, touch or overlap only slightly, and that functional can close a real gap."]}, "run_times": {"this_property": ["Our DFT code, r²SCAN single point with density of states (12 atoms, 200 k-points, 972-point k-mesh for the density of states, spin-polarised): 8.3 min on 16 vCPUs (Intel Xeon)."]}}